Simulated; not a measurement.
{"molecule": "Ga(SiCl3)Cl2", "what": "The cross section and rate for the ionisation of dichloro(trichlorosilyl)gallium by electrons, with its polarisability, in the gas", "formula": "Cl5GaSi", "ligands": {"SiCl3": "trichlorosilyl"}, "about": "Each species is calculated as one molecule in vacuum, in its lowest form found. Molecules are chosen to fill series, and some have never been made.", "series": ["The ions of M(SiCl3)Cl2, in the gas", "The ions of GaCl2X, in the gas"], "method": {"structure": "The lowest form found of the neutral, a singlet, from starts that the learned potential OrbMol-v2 proposed. It was relaxed in ωB97X-D3(BJ), in PySCF.", "cross_section": "The binary-encounter-Bethe (BEB) model of Kim and Rudd (Phys. Rev. A 50, 3954), a formula with no fitted constant, on the binding and kinetic energies of Hartree–Fock orbitals from PySCF 2.15.1. Those are in def2-TZVP. The level with the largest share (95%) of the orbital that ωB97X-D3(BJ)'s ion lacks is moved to ωB97M-V's vertical ionisation energy, as is any that lies above that, and the others keep Hartree–Fock's energies, which are often too deep. The rates depend strongly on those levels, so they're rougher than the peak. It's the total over all the ions that a collision gives, but leaves out excitation followed by autoionisation. Orbitals of like energies are listed together. Atoms beyond Ne have that basis uncontracted, and SBKJC core potentials, after Huo and Kim (Chem. Phys. Lett. 319, 576). Ionisation from those cores is left out.", "on_G₀W₀'s_levels": "The same sum, on ωB97X-D3(BJ)'s orbitals in that basis, with their binding energies from PySCF's G₀W₀ (density-fitted, by analytic continuation), and with no level moved. Each estimates a band of the photoelectron spectrum, without spin–orbit coupling, though beyond about 20 eV a real band often breaks up into satellites. Levels that DFT puts deeper than 40 eV only keep DFT's energies, and are marked so. A level's make-up is Löwdin's, in the free atoms' orbitals.", "dipole_and_polarisability": "ωB97M-V without its VV10 term, in PySCF, with all electrons in x2c-TZVPPall and diffuse functions. The polarisability is the electronic part alone, from the dipole in small static fields."}, "checks_against_measurements": ["On 13 measured peak cross sections of main-group molecules (etchants, CO2 and halides of Si, Ga, Ge and Sn), BEB on Hartree–Fock's levels is off by a mean of 1.54 Å² (20.6%), and it misses the limits that were set beforehand (20% in values, 50% in their differences, and 85% of those with the right sign). Its mean signed error is -9.8%, and its largest is 3.71 Å². Its differences between related molecules are 38% off, and 10 of the 11 that are clearly not zero have the right sign. On those 13, BEB on G₀W₀'s levels is off by 22.7%, and misses the limits too. On 7 more (alcohols, oxides of nitrogen and C2H2), which are too few to judge, the two are off by 12.5% and 20.6%, or 16.1% and 19.5% with a rough value for SiMe4.", "The rates, and the cross sections away from the peak, aren't checked.", "On 240 measured photoelectron bands up to 20 eV, of 50 small closed-shell molecules with no metal (matched in order), G₀W₀ is off by a mean of 0.24 eV (1.6%) and at most 1.0 eV, which passes the limit of 3% that was set beforehand. On 58 measured first bands of closed shells, many with heavy atoms, G₀W₀ is off by a mean of 0.15 eV (1.3%) and at most 0.5 eV, which passes the limit of 3% that was set beforehand. Radicals' aren't checked.", "On 16 measured polarisabilities (of hydrides, halides, three metallocenes and OsO4), ωB97M-V is off by a mean of 0.31 Å³ (3.6%), which passes the limit of 6% that was set beforehand, as do its trends. It had no case like this one, so this counts as unchecked."], "vertical_ionisation_energy_eV": {"ωB97M-V": 10.56, "PBE0-D3(BJ)": 10.28, "r²SCAN-D4": 10.06, "B2GP-PLYP-D3(BJ)": 10.49, "CCSD(T)": 10.66}, "Hartree–Fock_orbitals_[binding_eV,kinetic_eV,electrons]": [[11.3, 27.5, 2, "moved to the ionisation energy"], [12.7, 25.0, 4], [13.0, 25.0, 2], [13.4, 23.6, 8], [14.2, 23.9, 6], [15.2, 20.7, 2], [16.1, 21.6, 4], [17.0, 20.9, 2], [19.9, 16.9, 2], [29.2, 32.6, 2], [29.7, 27.3, 2], [30.5, 14.9, 4], [31.7, 13.2, 2], [34.1, 345.3, 10], [125.2, 166.7, 6], [181.2, 88.6, 2]], "BEB_cross_section_Å²": {"12 eV": 0.185, "15 eV": 1.77, "20 eV": 6.53, "30 eV": 13.1, "50 eV": 18.4, "70 eV": 19.5, "100 eV": 18.8, "200 eV": 14.8, "500 eV": 8.71, "1000 eV": 5.32}, "its_peak": {"eV": 72, "Å²": 19.5}, "BEB_rate_coefficient_for_Maxwellian_electrons_m³_per_s": {"kT = 2 eV": {"value": 2.5e-16, "with_the_methods'_highest_and_lowest_ionisation_energies": [2.5e-16, 2.9e-16]}, "kT = 3 eV": {"value": 2.7e-15, "with_the_methods'_highest_and_lowest_ionisation_energies": [2.7e-15, 2.9e-15]}, "kT = 5 eV": {"value": 2.2e-14, "with_the_methods'_highest_and_lowest_ionisation_energies": [2.2e-14, 2.2e-14]}, "kT = 10 eV": {"value": 1.3e-13, "with_the_methods'_highest_and_lowest_ionisation_energies": [1.3e-13, 1.3e-13]}}, "on_G₀W₀'s_levels": {"G₀W₀_levels_[binding_eV,kinetic_eV,electrons,make-up]": [[10.8, 29.5, 2, "70% Cl 3p"], [11.9, 26.0, 4, "99% Cl 3p"], [12.2, 25.3, 2, "100% Cl 3p"], [12.6, 24.0, 8, "93% Cl 3p"], [13.3, 24.4, 6, "94% Cl 3p"], [14.2, 20.7, 2, "72% Cl 3p"], [15.1, 21.6, 4, "78% Cl 3p"], [15.9, 21.7, 2, "53% Cl 3p, 24% Ga 4s"], [18.3, 17.6, 2, "42% Cl 3p, 26% Si 3s"], [24.7, 92.7, 2, "68% Cl 3s, 20% Ga 3d"], [25.3, 93.5, 2, "65% Cl 3s, 21% Ga 3d"], [25.8, 15.3, 2, "85% Cl 3s"], [25.9, 21.1, 2, "84% Cl 3s"], [27.0, 19.1, 2, "72% Cl 3s"], [27.8, 274.2, 4, "79% Ga 3d"], [27.8, 348.5, 6, "98% Ga 3d"], [107.1, 165.6, 6, "100% Ga 3p", "DFT's"], [158.0, 87.9, 2, "99% Ga 3s", "DFT's"]], "BEB_cross_section_Å²": {"12 eV": 0.16, "15 eV": 2.65, "20 eV": 8.11, "30 eV": 15.2, "50 eV": 20.8, "70 eV": 21.7, "100 eV": 20.8, "200 eV": 16.3, "500 eV": 9.58, "1000 eV": 5.85}, "its_peak": {"eV": 70, "Å²": 21.7}, "BEB_rate_coefficient_for_Maxwellian_electrons_m³_per_s": {"kT = 2 eV": 3.5e-16, "kT = 3 eV": 3.6e-15, "kT = 5 eV": 2.7e-14, "kT = 10 eV": 1.5e-13}, "agreement": "Its first level, at 10.77 eV, is 2% above ωB97M-V's vertical ionisation energy. Its peak is 11% above that on Hartree–Fock's levels, and its rate at kT = 3 eV is 31% above theirs."}, "in_ωB97M-V": {"dipole_moment_D": 1.27, "mean_polarisability_Å³": 18.3}, "atoms_in_ωB97X-D3(BJ)_Å": "Ga 0.000 0.000 0.000; Cl -0.344 1.881 3.039; Si -1.382 0.625 1.822; Cl -3.033 1.586 1.131; Cl -1.957 -1.003 2.887; Cl 0.511 1.392 -1.522; Cl 0.806 -1.953 -0.218", "run_times": ["ωB97X-D3(BJ) relaxations of a neutral species, with its vibrations, and its single points in four functionals and with spin–orbit coupling, and its ions at that structure, its Hartree–Fock orbitals and its dipole in small fields, in PySCF (7 atoms): 1,034 s on 8 vCPUs (AMD EPYC).", "ωB97X-D3(BJ) single points of a neutral and its cation, with the neutral's Hartree–Fock orbitals and G0W0 levels, in PySCF (7 atoms): 246 s on 8 vCPUs (AMD EPYC)."]}